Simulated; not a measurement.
{"formula": "LiSr3SbO6", "space_group": "R-3c", "property": "surface energy and band edges", "of": {"face": "(1 0 -1 1)", "terminations": ["O, with LiSr at 0.21 Å beneath it as cut", "Sr, with O at 0.14 Å beneath it as cut"]}, "method": {"name": "r²SCAN on a slab", "program": "dft"}, "notes": ["The cut breaks 21.8 Sr–O (2.46 to 2.88 Å), 4.4 Li–O (2.29 Å) and 2.2 Sb–O (2.00 Å) bonds per nm², for the two new faces together.", "The slab's two sides differ, so its energy and stress are their means, and any pair of numbers is in the order of the terminations.", "The slab is bare and stoichiometric. A learned potential (PET-OMat) chose its cut.", "The values leave out spin–orbit coupling.", "The remaining notes are on the crystal's structure and ground state.", "The gap in r²SCAN is typically 20 to 30% too narrow, by our tests."], "caution": "Some of these results are doubtful; see the notes after them.", "structure": {"cell": {"a": 9.785, "c": 11.204}, "sites": [["Li", "6a", 0, 0, 0.25], ["Sr", "18e", 0.3517, 0, 0.25], ["Sb", "6b", 0, 0, 0], ["O", "36f", 0.0236, 0.1757, 0.3953]], "relaxed_in": "r²SCAN", "starting_structure": "a calculated one from the Materials Project", "slab": {"atoms": 66, "thickness_A": 20.3, "surface_cell": {"a": 6.77, "b": 6.77, "gamma": 92.5}}}, "values": {"mean_surface_energy_J_per_m2": null, "ionisation_energy_eV": null, "electron_affinity_eV": null}, "ground_state": {"method": "r²SCAN", "program": "dft", "energy_above_hull_meV_per_atom": 0, "magnetic_order": "none"}, "notes_on_the_results": {"notes": ["As cut, the slab has an electric field inside, from a polar cut or from charge that passes between its sides, and it wasn't relaxed. Another termination of this face needn't have one. Such a field tilts a slab's levels, and makes its energy depend on its thickness. So its figures are unreliable, and none is given as a value."], "on_the_method": {"known_error": "None applies, since it gives no value."}}, "run_times": {"this_property": ["The learned potential PET-OMat, first guess at the structure, which DFT may not use (22 atoms): 13 s on 4 vCPUs (AMD EPYC).", "The learned potential PET-OMat, screening and relaxations of candidate slabs, 3 runs (at most 128 atoms): from 70 s (1 face) to 7.0 min (12 faces) on 16 vCPUs (Intel Xeon), summing to 12 min.", "r²SCAN relaxation in a fixed cell, 5 runs (cell with vacuum): from 59 s (66 atoms, 6 k-points, 8 steps) to 91 s (110 atoms, 6 k-points, 5 steps) on 16 vCPUs (Intel Xeon), summing to 5.6 min.", "r²SCAN single point, 11 runs: from 20 s (44 atoms, 36 k-points) to 4.2 min (66 atoms, 64 k-points, cell with vacuum) on 16 vCPUs (Intel Xeon), summing to 14 min.", "r²SCAN single point, 3 runs (22 atoms): from 17 s (36 k-points) to 27 s (54 k-points) on 4 vCPUs (Intel Xeon), summing to 66 s.", "r²SCAN single point with band energies, 2 runs (110 atoms, 9 k-points, bands at 17 k-points, cell with vacuum): 2.4 to 3.0 min each on 16 vCPUs (Intel Xeon).", "r²SCAN single point with band energies (22 atoms, 3×3×3 k-mesh, bands at 1 k-point): 11 s on 4 vCPUs (Intel Xeon).", "HSE06 single point with band energies (22 atoms, 3×3×3 k-mesh, bands at 2 k-points): 42 s on 16 vCPUs (Intel Xeon).", "HSE06 single point, 2 runs (66 atoms, 4 k-points, cell with vacuum): 1.8 to 2.0 min each on 16 vCPUs (Intel Xeon).", "Together these used 11 vCPU-hours.", "These runs were for 4 cuts of its faces together."]}}